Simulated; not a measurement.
{"film": "amorphous Ga–Zn oxide (Ga:Zn = 2:1)", "defect": "one added H", "method": "Plane-wave PAW DFT in VASP 6.6.1, with the potentials In_d, Ga_d_GW, Zn, O and H, at 450 eV, in a periodic amorphous cell of about 72 metal atoms, made self-consistent at the one k-point (¼, ¼, ¼). Each run begins with a rough one in PBEsol, which in a charged cell gives a BRMIX warning, as it starts from neutral atoms. Every run is a single point at a structure that r²SCAN relaxed in our DFT code, in a cell that a learned potential had quenched. A defect's structure is a minimum from a search about one site. It needn't be the lowest there, nor its charge the stable one. The cell has one defect for about 100 O, and a uniform background cancels any charge. Its O are matched to the perfect film's by the least movement, which also names any vacant site, and a distance from the defect is from the nearest of that site and its H. r²SCAN and LAK are meta-GGAs, and HSE06 is a screened hybrid. A quadrupole coupling, as NMR sees it, is C_Q = eQV_zz/h, where V_zz is the largest principal value in size of the electric field gradient at the nucleus, with the atoms at rest and no spin. η is that tensor's asymmetry, from 0 to 1, and near 1 the sign of C_Q means little. Q is 2.85783 for ²H, −25.58 for ¹⁷O, 772 for ¹¹⁵In, 107 for ⁷¹Ga and 122 for ⁶⁷Zn, in mb (Pyykkö, Mol. Phys. 116, 1328, 2018), the last good to 8%. The cores are frozen, so their polarisation is left out. The atoms described are any H, any hydroxyl's O, the nearest metal to any H on metal and, where electrons are trapped, the nearby metal or pair of metals whose spheres gain most s electrons in r²SCAN. Beside an H, those must also match the metals that hold the electrons in our DFT code. If that leaves no O or no metal, the most changed one is added, which is that within 4 Å whose 1s level the defect moves most, up or down. In, Ga and Zn count as bonded to O within 2.65, 2.35 and 2.5 Å, and to H within 2.45, 2.2 and 2.25, and H to O within 1.3.", "film's_making": "The film is modelled by 8 cubic, periodic and stoichiometric cells of 168 atoms, with no surface and no hydrogen of their own. A learned potential cooled each from a melt, at 10 K/ps from 1,900 to 700 K, at no pressure. r²SCAN relaxed the cells to zero pressure, though a cube keeps a shear stress of about 1 GPa, and aged them: it put a vacancy (neutral, and +2) or a proton at each O, or a hydride beside each metal atom, relaxed, undid that and relaxed again, and kept any form that was over 0.04 eV lower with no O–O or metal–metal bond. A wider search can still find lower ones. A sputtered or ALD film isn't made so, and its structure may differ.", "known_errors": "Against PySCF's r²SCAN with all electrons in 11 small molecules, the gradients at In, Ga and Zn were on average 10 to 12% too small with the usual potentials, and 2 to 4% with semicore ones, which free the next s and p shells. With either they were about 4% too small at O, and 3% too large at H. In four cells of amorphous InGaZnO₄, semicore potentials raised In's by 10%, Ga's by 9% and Zn's by 4%. No value here is corrected for that. In five defects' cells with the usual potentials, a cutoff of 600 eV or four k-points moved an element's in r²SCAN by under 1% on average. No larger cell was tried, and no second code has repeated a film.", "lab_check": "Against seven measured couplings of Zn, Ga and O in crystalline oxides and hydroxides, r²SCAN's median miss was 20%, which misses our bar of 15%, LAK's 20% and HSE06's 18%. r²SCAN's were 20 to 26% too small at three Ga, 43% at the one Zn, and up to 17% too large at three O. With semicore potentials, which we tried afterwards, its median miss was 18%. We found none at In or H, or in a film.", "series": "Quadrupole couplings: added H atoms in amorphous Ga–Zn oxide (Ga:Zn = 2:1)", "cell": {"name": "cell 8, site 160", "atoms_with_no_defect": "Ga48 Zn24 O96", "side_Å": 12.94, "film's_density_g/cm³": 5.08}, "charge": "−1", "hydrogen_is": "a hydroxyl", "atoms_within_4_Å_of_the_defect_or_described_below,_by_their_numbers_in_this_cell,_xyz_in_Å": "H 168: 0.00 0.00 0.00; O 125: -0.59 -0.05 0.76; Ga 20: 0.02 1.00 2.22; O 101: 1.69 1.52 1.28; O 100: -0.76 -2.47 -0.43; Zn 69: 0.57 -2.46 0.92; O 136: 2.08 -1.18 1.39; O 74: 2.36 0.86 -1.17; Ga 6: 1.49 2.33 -0.43; O 133: -0.21 2.61 -1.06; Ga 15: -2.41 -1.68 -0.35; Ga 46: 3.00 0.13 0.42; Ga 14: -1.74 2.59 0.07; O 160: 1.46 -1.97 -2.20; O 139: -0.84 2.65 1.84; Zn 60: 1.88 -0.20 -2.77; O 90: -2.97 -0.39 -1.56; Ga 19: -0.20 -2.80 -2.11; O 152: 0.22 0.54 -3.47; O 99: -1.39 0.17 3.28; O 159: -2.89 -1.63 1.42; O 167: -0.16 -2.49 2.75; Ga 28: -1.74 -1.58 2.91; Zn 61: 0.10 2.41 -3.02; Zn 59: -3.70 1.37 -0.67", "about_this_form": ["Its H is bonded as at charge +1, and metals nearby trap the two further electrons. Except in Ga-rich films with no In, such forms nearly always lie over their site's form at +1 in HSE06, even with the Fermi level at the conduction edge."], "nuclei": [{"nucleus": "²H of atom 168", "is": "a hydroxyl's H", "neighbours_(and_how_many_O_each_metal_has)": "nearest O at 0.963 and 2.61 Å; its O has Ga at 1.89 Å (5 O)", "C_Q_MHz": {"r²SCAN": 0.313, "LAK": 0.313, "HSE06": 0.314}, "η": {"r²SCAN": 0.05, "LAK": 0.05, "HSE06": 0.05}}, {"nucleus": "¹⁷O of atom 125", "is": "a hydroxyl's O", "neighbours_(and_how_many_O_each_metal_has)": "Ga at 1.89 Å (5 O); H at 0.963 Å", "from_the_defect_Å": 0.96, "in_the_perfect_film": "Ga at 1.82 Å (4 O), Zn at 1.88 Å (4 O), Zn at 1.95 Å (4 O)", "moved_from_there_Å": 2.7, "in_the_perfect_film_in_r²SCAN": {"C_Q_MHz": 4.91, "η": 0.21}, "C_Q_MHz": {"r²SCAN": -7.56, "LAK": -7.82, "HSE06": -7.56}, "η": {"r²SCAN": 0.59, "LAK": 0.55, "HSE06": 0.61}}, {"nucleus": "⁷¹Ga of atom 14", "is": "a metal with a share of the trapped electrons", "neighbours": "O at 1.89, 1.90 and 1.99 Å; nearest metal Zn at 2.43 Å", "from_the_defect_Å": 3.12, "in_the_perfect_film": "O at 1.82, 1.82, 1.83 and 1.91 Å; nearest metal Zn at 2.99 Å", "moved_from_there_Å": 0.44, "s_electrons_gained_in_r²SCAN": 0.11, "in_the_perfect_film_in_r²SCAN": {"C_Q_MHz": 15.4, "η": 0.57}, "C_Q_MHz": {"r²SCAN": -22.3, "LAK": -23.3, "HSE06": -23.5}, "η": {"r²SCAN": 0.6, "LAK": 0.58, "HSE06": 0.59}}, {"nucleus": "⁶⁷Zn of atom 59", "is": "a metal with a share of the trapped electrons", "neighbours": "O at 2.10, 2.12 and 2.14 Å; nearest metal Ga at 2.43 Å", "from_the_defect_Å": 4.0, "in_the_perfect_film": "O at 1.88, 2.00, 2.02 and 2.09 Å; nearest metal Ga at 2.72 Å", "moved_from_there_Å": 0.32, "s_electrons_gained_in_r²SCAN": 0.09, "in_the_perfect_film_in_r²SCAN": {"C_Q_MHz": 22.6, "η": 0.79}, "C_Q_MHz": {"r²SCAN": -18.3, "LAK": -18.9, "HSE06": -19.8}, "η": {"r²SCAN": 0.85, "LAK": 0.83, "HSE06": 0.78}}], "other_atoms_within_4_Å": {"columns": "the atom (and its neighbours), its distance from the defect in Å, C_Q in MHz in the perfect film in r²SCAN, the same here in r²SCAN, LAK and HSE06, and η here in r²SCAN", "rows": ["Ga 20 (5 O, was 4 O) 2.43 -18.7 15.3 15.4 16.0 0.71", "O 101 (Ga3Zn, was Ga3) 2.61 4.73 1.16 1.14 1.19 0.82", "O 100 (Ga2Zn) 2.62 5.33 5.44 5.04 5.61 0.11", "Zn 69 (4 O) 2.69 24.1 22.2 22.8 22.7 0.42", "O 136 (Ga2Zn2) 2.76 -2.83 -3.17 -2.98 -3.30 0.80", "O 74 (Ga2Zn) 2.77 2.73 3.44 3.17 3.66 0.38", "Ga 6 (4 O, was 5 O) 2.80 -14.6 -18.0 -18.1 -18.9 0.84", "O 133 (Ga2Zn) 2.83 5.95 5.70 5.29 5.91 0.39", "Ga 15 (4 O) 2.96 -7.6 11.0 11.2 11.5 0.88", "Ga 46 (5 O) 3.04 16.4 -11.8 -12.0 -12.3 0.85", "O 160 (Ga2Zn) 3.30 4.68 4.85 4.50 5.05 0.20", "O 139 (Ga3) 3.33 5.30 4.88 4.64 5.06 0.72", "Zn 60 (4 O) 3.35 20.3 16.5 16.7 16.9 0.93", "O 90 (Ga2Zn) 3.38 5.92 6.00 5.60 6.22 0.40", "Ga 19 (4 O) 3.51 16.9 15.9 15.9 16.6 0.23", "O 152 (GaZn2) 3.52 4.85 4.77 4.37 4.96 0.68", "O 99 (Ga2Zn) 3.57 -5.32 4.55 4.22 4.67 0.42", "O 159 (Ga2Zn) 3.60 5.71 5.73 5.41 5.90 0.14", "O 167 (GaZn2) 3.71 4.06 3.84 3.60 3.99 0.75", "Ga 28 (4 O) 3.74 19.1 17.8 17.7 18.4 0.28", "Zn 61 (4 O) 3.87 22.2 21.5 21.8 21.9 0.24"]}, "run_times": ["r²SCAN ground state, with core levels and field gradients, in VASP, 2 runs (168 to 169 atoms): 736 to 790 s each on 16 vCPUs (AMD EPYC).", "LAK ground state, with core levels and field gradients, in VASP (169 atoms): 758 s on 16 vCPUs (AMD EPYC).", "HSE06 ground state, with core levels and field gradients, in VASP (169 atoms): 3,098 s on 16 vCPUs (AMD EPYC)."]}